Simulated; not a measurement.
{"formula": "Cs3SrNp2O9", "space_group": "P3m1", "property": "relaxed structure and formation energy", "method": {"name": "r²SCAN+U (U = 1 eV on Np)", "program": "dft", "known_error": "On 18 oxides and halides of Np and Pu in our tests, each left out of the fit of its elements' energies, it missed measured formation enthalpies by 0.04 eV per atom on average, but, partly against estimated enthalpies, it put some halides 0.05 to 0.27 too low."}, "notes": ["A learned potential took the relaxation's first steps, and DFT finished it. No distortion of lower symmetry was looked for, except any that an order of spins or orbitals brings, so the crystal may be unstable against one.", "The values with spin–orbit coupling rest on a further run, with no atom moved and the spins started along c. All the others leave it out.", "The hull is built from a list of measured and predicted phases of these elements, in the same method. Most of those were relaxed by a learned potential and then loosely by DFT, which in a few left the potential's cell as it was.", "The energies of the metals with a U, and of O₂, F₂ and Cl₂, each have a shift that is fitted to measured formation enthalpies.", "A label such as Cs1 counts that element's sites, in the structure's order.", "The formation energy is relative to bcc Cs, fcc Sr (ferromagnetic in r²SCAN, unlike the real metal; the moments lower that metal by about 8 meV per Sr atom), Np's fitted energy and O₂'s fitted energy.", "Our list of phases has no other structure of this formula, so none was compared.", "The moments on neptunium are the spins alone, without the orbital moment, which opposes the spin and is usually as large or larger. The real moments on neptunium, and their order, may be quite different, or they may vanish.", "Neptunium has no stable isotope, so this crystal is radioactive.", "The formation energy isn't corrected for spin–orbit coupling.", "In our tests on NpO₂ and PuO₂, the gap in r²SCAN+U was 0.9 to 1.4 eV too narrow (against the measured gaps in McCleskey et al., J. Appl. Phys. 113, 013515, 2013).", "With spin–orbit coupling a gap in r²SCAN+U is usually too narrow, so it needn't be nearer the real one than the gap without.", "r²SCAN+U can choose the wrong magnetic order, or give one to a crystal that really has none.", "With a U, an order of the f orbitals can distort a crystal far more than it really does."], "caution": "Some of these results are doubtful; see the notes after them.", "structure": {"cell": {"a": 6.306, "c": 7.75}, "sites": [["Cs", "1a", 0, 0, 0], ["Cs", "1b", "1/3", "2/3", 0.3422], ["Cs", "1c", "2/3", "1/3", 0.657], ["Sr", "1a", 0, 0, 0.4963], ["Np", "1b", "1/3", "2/3", 0.8458], ["Np", "1c", "2/3", "1/3", 0.1565], ["O", "3d", 0.1872, 0.8128, 0.6978], ["O", "3d", 0.4944, 0.5056, 0.9963], ["O", "3d", 0.8142, 0.1858, 0.3031]], "relaxed_in": "r²SCAN+U (U = 1 eV on Np)", "before_relaxation": {"source": "a calculated one from the Alexandria database", "space_group": "P-3m1", "cell": {"a": 6.359, "c": 7.815}, "sites": [["Cs", "1a", 0, 0, 0], ["Cs", "2d", "1/3", "2/3", 0.3418], ["Sr", "1b", 0, 0, 0.5], ["Np", "2d", "1/3", "2/3", 0.8459], ["O", "3e", 0.5, 0, 0], ["O", "6i", 0.1868, 0.8132, 0.698]]}}, "values": {"formation_energy_eV_per_atom": -2.643, "energy_above_hull_meV_per_atom": 83, "band_gap_eV": 1.45, "gap_is_direct": false, "least_direct_gap_eV": 1.46, "density_g_per_cm3": 6.87, "volume_Å3_per_atom": 17.79, "magnetic_order": "ferromagnetic", "kind_of_order_is_decided_in_this_method": false, "net_moment_μB_per_formula_unit": 1.0, "band_gap_with_spin_orbit_eV": 0.91, "dimensions_of_bonding": 3, "is_polar": true, "nearest_neighbours_Å": {"Np–O": 1.97, "Sr–O": 2.52, "Cs–O": 3.1}, "neighbours": {"Cs1": "12 O (3 at 3.10, 3 at 3.11 and 6 at 3.15 Å) [CsO₁₂ cuboctahedron]", "Cs2 and Cs3": "12 O at 3.17 to 3.23 Å [CsO₁₂ cuboctahedron]", "Sr": "6 O (3 at 2.52 and 3 at 2.57 Å) [SrO₆ octahedron]", "Np1": "6 O (3 at 1.97 and 3 at 2.11 Å) [NpO₆ octahedron]", "Np2": "6 O (3 at 1.97 and 3 at 2.25 Å) [NpO₆ octahedron, uneven bonds]", "O1 and O3": "1 Np at 1.97 Å, 1 Sr at 2.52 to 2.57 Å and 4 Cs at 3.10 to 3.18 Å", "O2": "2 Np at 2.11 and 2.25 Å (180° apart) and 4 Cs (2 at 3.15, 1 at 3.21 and 1 at 3.23 Å)"}, "shortest_distances_of_other_pairs_Å": {"Cs–Sr": 3.83, "Cs–Np": 3.83}, "lowest_mixture_of_other_formulas": [{"formula": "Cs2NpO4", "space_group": "I4/mmm", "share_of_atoms": 0.622, "formation_energy_eV_per_atom": -2.649, "structure_is_from": "the Materials Project"}, {"formula": "Sr2NpO5", "space_group": "P2_1/c", "share_of_atoms": 0.178, "formation_energy_eV_per_atom": -3.256, "structure_is_by_analogy": true}, {"formula": "SrNpO4", "space_group": "Pbcm", "share_of_atoms": 0.133, "formation_energy_eV_per_atom": -3.217, "structure_is_by_analogy": true}, {"formula": "CsO2", "space_group": "C2/c", "share_of_atoms": 0.067, "formation_energy_eV_per_atom": -1.056, "structure_is_from": "our own calculations"}], "energy_above_that_mixture_meV_per_atom": 83}, "notes_on_the_results": {"notes": ["The lowest orders that were compared lie within 1 meV per magnetic atom of each other, so in this method the crystal would order only below about 10 K, if at all, unless other pairs of spins couple more strongly.", "The crystal's relaxation began in space group P-3m1 with 15 atoms in the primitive cell, and didn't keep that symmetry.", "Through its 6 O, Sr shares corners with 6 Np. Through its 6 O, each Np shares corners with 3 Sr and 3 Np (Np–O–Np 180°). That count leaves out Cs.", "The magnetic order is undecided, since the lowest states are too close to rank with confidence.", "Occupations of the f shells' natural orbitals, out of 1 for each spin, with U = 1 eV on Np: Np2, majority 1.00, 0.37, 0.34 × 2, 0.17, 0.14 × 2 and minority 0.26, 0.24 × 2, 0.15, 0.13 × 2, 0.00; Np1, majority 0.39, 0.38 × 2, 0.22, 0.21 × 2, 0.00 and minority 0.38, 0.37 × 2, 0.22 × 3, 0.00. These 5f orbitals are found without spin–orbit coupling, which would mix them, so the real states are combinations of them.", "The electrons with a U may settle in several states, and this is the lowest that a search found in this cell. The orbitals with a U have less symmetry than the starting structure, and the atoms were free to follow.", "The band gap is indirect, from Γ to A. Both edges of the gap belong to the minority spin. The least direct gap within one spin lies at Γ."]}, "run_times": {"relaxation_and_ground_state": ["The learned potential PET-OMat, first guess at the structure, which DFT may not use (15 atoms): 8 s on 4 vCPUs (Intel Xeon).", "r²SCAN+U single point, 13 runs: from 18 s (15 atoms, 18 k-points, spin-polarised, light settings) to 2.4 min (30 atoms, 24 k-points, spin-polarised, light settings) on 4 vCPUs (Intel Xeon), summing to 14 min.", "r²SCAN+U single point, 4 runs (spin-polarised): from 28 s (15 atoms, 36 k-points) to 64 s (30 atoms, 18 k-points, light settings) on 16 vCPUs (Intel Xeon), summing to 3.3 min.", "r²SCAN+U search for the lowest filling of the orbitals, 3 runs (15 atoms, 18 k-points, spin-polarised, light settings): 37 s to 5.8 min each on 4 vCPUs (Intel Xeon), summing to 10 min.", "r²SCAN+U relaxation, 2 runs (15 atoms, 36 k-points, spin-polarised): 25 s (2 steps) and 88 s (8 steps) on 16 vCPUs (Intel Xeon).", "r²SCAN+U single point with band energies, 2 runs (15 atoms, 144 k-points, spin-polarised): 55 s (bands at 52 k-points) and 57 s (bands at 42 k-points) on 16 vCPUs (Intel Xeon).", "r²SCAN+U single point with band energies (15 atoms, 36 k-points, bands at 11 k-points, spin-polarised): 40 s on 4 vCPUs (Intel Xeon).", "r²SCAN+U+SOC single point with band energies, 2 runs (15 atoms, 36 k-points): 71 s (bands at 11 k-points) and 3.7 min (with a search for the band edges over many further k-points) on 16 vCPUs (Intel Xeon).", "Together these used 4.8 vCPU-hours."]}}